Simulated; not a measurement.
{"material": "amorphous SiO₂/largely crystalline HfO₂ with an oxide layer of 75% Ta and 25% Zr", "family": "dipole layers between amorphous silica and largely crystalline hafnia", "design": {"dopant": "Zr", "codopant": "Ta", "share": 75}, "added_cations_1e14_per_cm2": {"Ta": 5.44, "Zr": 1.81}, "method": "Learned potentials made this structure. NEP89 quenched the two films, and PET-MAD relaxed them, and then, with every mass set to 25 u, melted the middle of the stack at 5000 K, held it at 3200 K for 4.5 ps, cooled it to 1400 K in 9 ps and then to 100 K, and relaxed it. r²SCAN at 500 eV (PAW, Γ point, dipole correction) then relaxed it for up to 12 steps, towards 0.12 eV/Å. Atoms tagged 0 stayed where the potentials put them, and those tagged 2 moved as one body. The undoped stacks' and crystalline oxides' values were calculated beforehand in the DFT code, with the same PAW files. A threshold shift is the vacuum step of a blank, which is the same stack with a layer of HfO₂, less this stack's.", "check_against_measurements": "This method missed its check: for six elements, differences between mean shifts were 0.32 V off, where 0.25 was allowed and predicting no change gives 0.44. That supports a large change's direction, and not its size. The other quantities are unchecked. No measured shift was compared for Zr.", "limits": "There is no silicon channel, gate metal or fixed charge, and the layer was put at the interface by hand. The potentials have no explicit long-range electrostatics. PET-MAD's energies favour large dipoles more than r²SCAN's do, so it probably exaggerates differences between layers. The slab's free faces can set its gap. The melt's height is fixed by an assumed volume for each oxide, which the added thickness mostly repeats.", "note": "This is one small glass. Its step scatters from glass to glass by 0.6 to 1.2 V, depending on the layer, so only the mean of many is a prediction. A state's shares are as the DFT code divides it among the atoms, and another division would give other shares.", "zero_of_the_shifts": "The blank only adds HfO₂ to HfO₂, which should shift nothing, yet its vacuum step lies 0.26 ± 0.05 V from that of the stack with no layer, for an unknown cause. So the zero of these shifts is unsure by about that much, and those from the blank were mostly more negative than the measured ones. This layer's mean shift is negative from the blank and positive from the stack with no layer, so the calculation doesn't show which way it moves a threshold.", "threshold_shift_of_all_cells_V": {"mean": -0.092, "standard_error": 0.071, "cells": 126, "mean_from_the_stack_with_no_layer": 0.18}, "r2SCAN": {"vacuum_step_hafnia_less_silica_eV": -1.436, "slab_gap_eV": 4.028, "highest_filled_state_shares": {"O": 0.95, "Si": 0.01, "Hf": 0.04, "Ta": 0.0, "Zr": 0.0}, "lowest_empty_state_shares": {"O": 0.35, "Si": 0.0, "Hf": 0.16, "Ta": 0.47, "Zr": 0.02}, "threshold_shift_V": -0.113, "largest_force_left_eV_per_angstrom": 0.094, "dopants": {"Ta": {"effective_coordination_number": 5.34, "oxygen_bond_angstrom": 1.958, "share_of_its_oxygens_on_Si": 0.25, "share_of_its_oxygens_on_Hf": 0.64}, "Zr": {"effective_coordination_number": 4.38, "oxygen_bond_angstrom": 2.012, "share_of_its_oxygens_on_Si": 0.4, "share_of_its_oxygens_on_Hf": 0.2}}, "Si_O_Si_bridges": 42, "oxygens_on_one_Si": 13, "O_O_bonds": 0}, "structure_from_the_learned_potentials": {"cell_angstrom": [10.5, 10.5, 30.0], "elements": "O O Si O O O O O O O Si O O O Si Si O O Si Si O O Si Si O O Si O Si Si O Si Si Si Si Si O Si Si O Si O Si O O O O O Si O O O O O O Si O O O O O O O Si O O Si O O O O O Hf O O Hf O O O O O Hf Hf Hf O Hf O O O O Hf O O O Hf O O Hf Hf O O O O O O O Hf O O O Hf Hf Hf O O O O O O O O Hf O O O Hf Hf Hf O Hf O Hf O O Hf O O O O Hf Hf Hf O O Ta Ta O O O O O O Zr O O Zr O O Ta O O Ta O O Ta O Ta O O O O", "tags": "010111010010110100001001011111000111000000000101000011110111110111111000211212212211112222212211112211211212211121122121221121121222211211221221111111111111111111111111111", "positions_angstrom": [[8.918, 8.432, 8.553], [3.464, 0.25, 12.394], [9.775, 1.052, 7.319], [7.84, 10.166, 10.276], [2.994, 6.031, 11.924], [5.742, 0.934, 11.346], [4.837, 8.443, 8.151], [8.135, 5.498, 14.114], [6.283, 1.078, 8.767], [0.777, 1.049, 6.732], [6.554, 7.861, 12.271], [5.702, 6.305, 5.722], [1.064, 0.273, 11.102], [4.884, 6.612, 10.134], [7.134, 6.383, 6.595], [2.45, 9.948, 11.394], [3.78, 4.45, 5.468], [2.109, 9.531, 5.607], [1.842, 8.138, 6.448], [5.511, 2.351, 8.121], [1.992, 8.601, 12.135], [2.535, 3.349, 7.421], [4.111, 5.93, 6.118], [8.9, 3.391, 10.591], [6.579, 3.515, 7.898], [0.565, 9.135, 16.337], [0.536, 1.395, 10.066], [4.499, 4.261, 11.568], [2.026, 9.335, 17.175], [8.503, 8.699, 10.109], [4.159, 5.885, 7.742], [8.142, 3.76, 7.62], [2.794, 3.078, 8.99], [1.353, 3.32, 14.031], [2.84, 4.429, 11.556], [9.408, 5.061, 13.227], [8.94, 2.442, 7.02], [2.239, 0.499, 6.305], [9.228, 8.556, 6.962], [8.087, 7.658, 6.193], [5.133, 6.892, 8.585], [8.111, 5.044, 6.595], [3.501, 2.99, 6.157], [4.367, 2.756, 9.19], [4.866, 2.257, 6.647], [10.334, 2.648, 10.793], [2.849, 6.98, 5.799], [3.343, 1.735, 19.053], [3.508, 9.333, 8.48], [3.264, 0.193, 7.586], [6.653, 6.576, 8.137], [2.259, 8.384, 8.017], [7.429, 7.724, 10.898], [10.391, 6.283, 12.897], [1.958, 3.534, 12.55], [5.062, 0.0, 12.443], [0.204, 7.961, 6.505], [2.339, 4.238, 10.024], [7.742, 2.284, 10.692], [5.738, 6.47, 12.552], [5.391, 8.967, 12.07], [5.915, 1.058, 16.696], [8.663, 4.085, 9.131], [6.923, 0.974, 10.263], [3.321, 9.67, 10.04], [8.855, 4.405, 11.845], [4.612, 5.908, 11.559], [1.9, 1.805, 9.346], [10.327, 3.995, 14.181], [9.102, 10.183, 6.71], [2.8, 1.732, 5.374], [9.939, 0.973, 8.939], [10.307, 8.042, 24.199], [7.122, 0.242, 19.025], [9.637, 3.35, 18.65], [6.806, 2.794, 24.202], [1.625, 5.15, 21.017], [1.56, 4.087, 24.573], [3.307, 1.319, 22.812], [4.751, 9.732, 18.647], [10.305, 9.293, 22.616], [3.307, 2.793, 24.199], [7.613, 6.987, 15.284], [10.424, 9.373, 20.414], [6.965, 5.287, 19.002], [1.999, 6.506, 19.452], [8.557, 1.648, 24.626], [3.307, 6.57, 22.814], [6.808, 6.569, 22.813], [8.555, 9.337, 24.574], [8.557, 5.457, 23.101], [8.642, 0.057, 20.936], [10.308, 6.571, 22.81], [1.556, 1.646, 24.624], [5.331, 1.179, 18.675], [3.564, 6.214, 16.929], [3.772, 7.553, 19.434], [10.285, 4.172, 20.466], [3.307, 8.043, 24.201], [5.056, 1.647, 24.625], [1.597, 0.022, 21.024], [9.653, 8.292, 18.641], [10.306, 1.32, 22.813], [4.619, 3.608, 16.947], [8.571, 6.472, 17.335], [5.057, 6.897, 24.626], [6.478, 4.411, 17.258], [6.806, 9.292, 22.617], [10.306, 4.044, 22.619], [10.465, 9.897, 13.826], [6.919, 9.342, 20.461], [8.594, 1.61, 19.341], [6.808, 8.042, 24.2], [1.581, 7.684, 17.82], [8.598, 8.038, 20.819], [5.053, 4.088, 24.574], [8.553, 4.089, 24.576], [3.445, 8.887, 16.546], [6.807, 1.32, 22.814], [4.955, 4.989, 20.991], [8.559, 6.896, 24.626], [5.057, 0.206, 23.101], [1.492, 8.027, 20.639], [1.321, 2.75, 20.147], [3.306, 4.043, 22.616], [3.379, 3.572, 20.539], [6.679, 3.938, 20.53], [1.556, 0.207, 23.098], [6.08, 6.237, 16.484], [5.056, 5.457, 23.101], [5.056, 9.337, 24.574], [8.555, 0.208, 23.1], [6.806, 4.042, 22.618], [6.724, 7.832, 19.113], [3.267, 9.363, 20.361], [1.555, 9.337, 24.572], [8.51, 0.079, 15.399], [8.494, 5.37, 20.921], [3.307, 9.291, 22.616], [10.307, 2.793, 24.202], [4.842, 7.862, 17.57], [1.556, 5.457, 23.101], [1.556, 6.897, 24.626], [8.017, 3.902, 16.249], [8.406, 6.762, 19.394], [0.11, 0.422, 15.388], [1.066, 1.768, 14.374], [5.706, 0.296, 13.914], [9.821, 8.576, 11.006], [2.077, 9.94, 18.725], [5.164, 2.529, 20.423], [2.37, 4.053, 15.068], [9.932, 3.777, 16.693], [1.544, 3.076, 17.408], [1.763, 0.538, 16.687], [0.16, 8.247, 12.713], [2.98, 4.693, 18.904], [9.872, 1.806, 16.487], [10.33, 7.279, 16.975], [5.082, 10.244, 21.006], [0.617, 5.526, 16.655], [6.686, 10.412, 15.485], [8.525, 2.821, 20.858], [9.54, 7.566, 15.279], [1.53, 1.531, 18.547], [7.358, 8.187, 13.64], [2.971, 4.484, 16.861], [10.368, 5.92, 19.289], [6.378, 8.723, 16.229], [6.885, 2.757, 18.651], [10.346, 0.609, 19.056]]}, "structure_after_r2SCAN": {"cell_angstrom": [10.5, 10.5, 30.0], "elements": "O O Si O O O O O O O Si O O O Si Si O O Si Si O O Si Si O O Si O Si Si O Si Si Si Si Si O Si Si O Si O Si O O O O O Si O O O O O O Si O O O O O O O Si O O Si O O O O O Hf O O Hf O O O O O Hf Hf Hf O Hf O O O O Hf O O O Hf O O Hf Hf O O O O O O O Hf O O O Hf Hf Hf O O O O O O O O Hf O O O Hf Hf Hf O Hf O Hf O O Hf O O O O Hf Hf Hf O O Ta Ta O O O O O O Zr O O Zr O O Ta O O Ta O O Ta O Ta O O O O", "tags": "010111010010110100001001011111000111000000000101000011110111110111111000211212212211112222212211112211211212211121122121221121121222211211221221111111111111111111111111111", "positions_angstrom": [[8.918, 8.432, 8.553], [3.439, 0.246, 12.386], [9.775, 1.052, 7.319], [7.815, 10.152, 10.284], [3.015, 6.074, 11.902], [5.695, 0.955, 11.297], [4.837, 8.443, 8.151], [8.198, 5.573, 14.018], [6.283, 1.078, 8.767], [0.777, 1.049, 6.732], [6.553, 7.895, 12.211], [5.702, 6.305, 5.722], [1.047, 0.258, 11.084], [4.9, 6.63, 10.135], [7.134, 6.383, 6.595], [2.42, 9.93, 11.398], [3.78, 4.45, 5.468], [2.109, 9.531, 5.607], [1.842, 8.138, 6.448], [5.511, 2.351, 8.121], [1.952, 8.609, 12.183], [2.535, 3.349, 7.421], [4.111, 5.93, 6.118], [8.893, 3.37, 10.572], [6.579, 3.515, 7.898], [0.74, 9.171, 16.052], [0.532, 1.394, 10.068], [4.503, 4.29, 11.534], [2.166, 9.413, 16.946], [8.499, 8.697, 10.103], [4.159, 5.885, 7.742], [8.142, 3.76, 7.62], [2.794, 3.078, 8.99], [1.395, 3.346, 13.88], [2.85, 4.495, 11.47], [9.443, 5.075, 13.126], [8.94, 2.442, 7.02], [2.239, 0.499, 6.305], [9.228, 8.556, 6.962], [8.087, 7.658, 6.193], [5.133, 6.892, 8.585], [8.111, 5.044, 6.595], [3.501, 2.99, 6.157], [4.367, 2.756, 9.19], [4.866, 2.257, 6.647], [10.329, 2.646, 10.793], [2.849, 6.98, 5.799], [3.463, 1.774, 18.876], [3.508, 9.333, 8.48], [3.264, 0.193, 7.586], [6.653, 6.576, 8.137], [2.259, 8.384, 8.017], [7.41, 7.703, 10.839], [10.453, 6.239, 12.723], [1.952, 3.55, 12.393], [5.036, 0.011, 12.396], [0.204, 7.961, 6.505], [2.359, 4.311, 9.941], [7.746, 2.259, 10.688], [5.753, 6.504, 12.56], [5.374, 8.98, 12.015], [5.966, 1.113, 16.569], [8.663, 4.085, 9.131], [6.911, 0.966, 10.256], [3.297, 9.648, 10.044], [8.805, 4.386, 11.812], [4.634, 5.933, 11.562], [1.905, 1.82, 9.374], [10.375, 4.021, 14.087], [9.102, 10.183, 6.71], [2.8, 1.732, 5.374], [9.939, 0.973, 8.939], [10.441, 8.124, 23.974], [7.254, 0.284, 18.82], [9.764, 3.405, 18.463], [6.94, 2.877, 23.977], [1.755, 5.231, 20.794], [1.693, 4.17, 24.348], [3.44, 1.401, 22.587], [4.842, 9.766, 18.468], [10.439, 9.376, 22.391], [3.44, 2.875, 23.974], [7.71, 7.07, 15.165], [10.554, 9.434, 20.19], [7.148, 5.336, 18.759], [2.114, 6.572, 19.232], [8.691, 1.731, 24.401], [3.44, 6.652, 22.589], [6.942, 6.651, 22.588], [8.689, 9.42, 24.349], [8.691, 5.539, 22.876], [8.771, 0.129, 20.722], [10.441, 6.654, 22.585], [1.689, 1.729, 24.399], [5.439, 1.21, 18.543], [3.666, 6.274, 16.732], [3.884, 7.595, 19.231], [10.406, 4.24, 20.249], [3.441, 8.126, 23.976], [5.19, 1.729, 24.4], [1.731, 0.103, 20.79], [9.803, 8.366, 18.416], [10.44, 1.403, 22.588], [4.71, 3.669, 16.712], [8.698, 6.619, 17.098], [5.191, 6.979, 24.401], [6.582, 4.419, 17.051], [6.94, 9.375, 22.392], [10.44, 4.126, 22.394], [10.368, 10.027, 13.664], [7.059, 9.399, 20.251], [8.707, 1.675, 19.14], [6.942, 8.124, 23.976], [1.706, 7.768, 17.598], [8.75, 8.11, 20.596], [5.186, 4.17, 24.349], [8.687, 4.171, 24.351], [3.59, 8.958, 16.335], [6.941, 1.402, 22.589], [5.091, 5.082, 20.755], [8.693, 6.979, 24.401], [5.19, 0.289, 22.876], [1.612, 8.093, 20.412], [1.446, 2.822, 19.963], [3.44, 4.126, 22.391], [3.5, 3.645, 20.334], [6.804, 4.021, 20.311], [1.689, 0.29, 22.873], [6.195, 6.259, 16.317], [5.19, 5.54, 22.876], [5.19, 9.42, 24.349], [8.689, 0.29, 22.876], [6.94, 4.124, 22.393], [6.854, 7.885, 18.92], [3.394, 9.422, 20.137], [1.688, 9.42, 24.347], [8.571, 0.104, 15.372], [8.625, 5.458, 20.702], [3.44, 9.374, 22.391], [10.44, 2.875, 23.977], [4.94, 7.894, 17.374], [1.69, 5.54, 22.876], [1.689, 6.979, 24.401], [8.152, 3.97, 16.08], [8.539, 6.833, 19.171], [0.172, 0.479, 15.222], [1.144, 1.795, 14.204], [5.732, 0.33, 13.831], [9.798, 8.584, 11.026], [2.191, 9.991, 18.513], [5.282, 2.617, 20.245], [2.438, 4.084, 14.881], [10.058, 3.84, 16.509], [1.662, 3.128, 17.235], [1.858, 0.604, 16.505], [0.114, 8.241, 12.748], [3.086, 4.745, 18.689], [9.959, 1.88, 16.311], [10.483, 7.362, 16.729], [5.224, 10.348, 20.771], [0.749, 5.604, 16.457], [6.747, 10.458, 15.374], [8.646, 2.893, 20.654], [9.695, 7.621, 15.0], [1.653, 1.577, 18.372], [7.412, 8.282, 13.533], [3.07, 4.539, 16.653], [10.486, 5.971, 19.053], [6.47, 8.758, 16.105], [6.986, 2.81, 18.466], [10.461, 0.668, 18.852]]}, "run_times": ["melt and quench of 2 cells with the learned potential PET-MAD, 64 runs (171 atoms): 2,105 to 7,622 s each on 4 vCPUs (AMD EPYC, Intel Xeon).", "r²SCAN relaxation, 127 runs (171 atoms): 131 to 678 s each on 16 vCPUs (AMD EPYC, Intel Xeon).", "HSE06 single point, 4 runs (171 atoms): 549 to 724 s each on 16 vCPUs (AMD EPYC)."]}